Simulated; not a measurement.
{"molecule": "IrO2(OH)2", "what": "The cross section and rate for the ionisation of dihydroxodioxoiridium by electrons, with its polarisability, in the gas", "formula": "H2IrO4", "ligands": {"OH": "hydroxo"}, "about": "Each species is calculated as one molecule in vacuum, in its lowest form found. Molecules are chosen to fill series, and some have never been made.", "series": ["The ions of MO2(OH)2, in the gas", "The ions of IrO2X2, in the gas", "The ions of IrOₙ(OH)2, in the gas", "The ions of IrO2(OH)ₙ, in the gas"], "method": {"structure": "The lowest form found of the neutral, a doublet, from starts that the learned potential OrbMol-v2 proposed. It was relaxed in ωB97X-D3(BJ), in PySCF.", "cross_section": "The binary-encounter-Bethe (BEB) model of Kim and Rudd (Phys. Rev. A 50, 3954), a formula with no fitted constant, on the binding and kinetic energies of Hartree–Fock orbitals from PySCF 2.15.1. Those are in def2-TZVP. The level with the largest share (82%) of the orbital that ωB97X-D3(BJ)'s ion lacks is moved to ωB97M-V's vertical ionisation energy, as is any that lies above that, and the others keep Hartree–Fock's energies, which are often too deep. The rates depend strongly on those levels, so they're rougher than the peak. It's the total over all the ions that a collision gives, but leaves out excitation followed by autoionisation. Orbitals of like energies are listed together. Atoms beyond Ne have that basis uncontracted, and SBKJC core potentials, after Huo and Kim (Chem. Phys. Lett. 319, 576). Ionisation from those cores is left out.", "on_G₀W₀'s_levels": "The same sum, on ωB97X-D3(BJ)'s orbitals in that basis, with their binding energies from PySCF's G₀W₀ (density-fitted, by analytic continuation), and with no level moved. Each estimates a band of the photoelectron spectrum, without spin–orbit coupling, though beyond about 20 eV a real band often breaks up into satellites. Levels that DFT puts deeper than 40 eV only keep DFT's energies, and are marked so. A level's make-up is Löwdin's, in the free atoms' orbitals. Each spin has levels of its own, which only roughly stand for the ion's multiplets.", "dipole_and_polarisability": "ωB97M-V without its VV10 term, in PySCF, with all electrons in x2c-TZVPPall and diffuse functions. The polarisability is the electronic part alone, from the dipole in small static fields."}, "checks_against_measurements": ["On 1 measured peak cross section of a transition metal's compound, BEB on Hartree–Fock's levels is off by 0.30 Å² (2.0%), but that is too few to judge. BEB on G₀W₀'s levels is off by 9.7%.", "The rates, and the cross sections away from the peak, aren't checked.", "On 23 measured first photoelectron bands of transition metals' compounds (mostly closed shells), G₀W₀ is off by a mean of 0.25 eV (2.6%) and at most 0.7 eV, which passes the limit of 5% that was set beforehand. Their deeper levels aren't checked.", "On 16 measured polarisabilities (of hydrides, halides, three metallocenes and OsO4), ωB97M-V is off by a mean of 0.31 Å³ (3.6%), which passes the limit of 6% that was set beforehand, as do its trends. It had no case like this one, so this counts as unchecked."], "doubts": ["Some of these results are doubtful; see the notes after them."], "vertical_ionisation_energy_eV": {"ωB97M-V": 9.86, "PBE0-D3(BJ)": 9.67, "r²SCAN-D4": 9.27, "B2GP-PLYP-D3(BJ)": 8.81, "CCSD(T)": 9.21}, "Hartree–Fock_orbitals_[binding_eV,kinetic_eV,electrons]": [[11.3, 51.8, 1], [12.3, 76.2, 1, "moved to the ionisation energy"], [12.7, 63.4, 1], [13.2, 66.7, 2], [13.9, 62.6, 1], [14.8, 62.1, 2], [15.2, 62.1, 3], [15.8, 59.2, 1], [15.9, 66.1, 1], [16.4, 61.9, 1], [17.1, 52.9, 1], [17.6, 62.9, 1], [18.1, 58.1, 3], [18.8, 62.6, 2], [19.4, 56.1, 2], [19.4, 63.1, 1], [20.8, 59.5, 1], [20.9, 51.2, 2], [34.7, 78.8, 2], [36.4, 74.4, 3], [37.2, 72.1, 1], [37.9, 83.3, 2], [72.0, 60.4, 6], [119.7, 46.1, 2], [561.4, 794.6, 8]], "BEB_cross_section_Å²": {"10 eV": 0.00479, "12 eV": 0.106, "15 eV": 0.492, "20 eV": 1.98, "30 eV": 5.13, "50 eV": 8.33, "70 eV": 9.53, "100 eV": 9.95, "200 eV": 8.77, "500 eV": 5.6, "1000 eV": 3.52}, "its_peak": {"eV": 100, "Å²": 9.95}, "BEB_rate_coefficient_for_Maxwellian_electrons_m³_per_s": {"kT = 2 eV": {"value": 8.6e-17, "with_the_methods'_highest_and_lowest_ionisation_energies": [8.6e-17, 1.2e-16]}, "kT = 3 eV": {"value": 8.9e-16, "with_the_methods'_highest_and_lowest_ionisation_energies": [8.9e-16, 1.1e-15]}, "kT = 5 eV": {"value": 7.5e-15, "with_the_methods'_highest_and_lowest_ionisation_energies": [7.5e-15, 8.1e-15]}, "kT = 10 eV": {"value": 5e-14, "with_the_methods'_highest_and_lowest_ionisation_energies": [5e-14, 5.1e-14]}}, "on_G₀W₀'s_levels": {"G₀W₀_levels_[binding_eV,kinetic_eV,electrons,make-up]": [[9.5, 78.9, 1, "62% O 2p, 38% Ir 5d"], [10.7, 65.1, 1, "48% O 2p, 43% Ir 5d"], [10.9, 66.5, 1, "45% O 2p, 45% Ir 5d"], [12.1, 63.4, 3, "97% O 2p"], [12.5, 65.9, 2, "99% O 2p"], [13.1, 63.7, 2, "94% O 2p"], [13.5, 61.6, 2, "90% O 2p"], [13.9, 60.4, 1, "91% O 2p"], [14.5, 64.4, 2, "73% O 2p"], [15.3, 53.5, 1, "55% Ir 5d, 45% O 2p"], [15.8, 58.7, 3, "58% O 2p, 31% Ir 5d"], [16.3, 61.5, 2, "58% O 2p, 29% Ir 5d"], [16.5, 57.8, 1, "56% Ir 5d, 41% O 2p"], [16.7, 60.8, 1, "47% O 2p, 44% Ir 5d"], [17.5, 56.1, 2, "56% O 2p, 30% Ir 5d"], [18.9, 52.1, 2, "60% O 2p, 25% Ir 5d"], [29.5, 81.2, 2, "82% O 2s"], [30.3, 82.4, 2, "83% O 2s"], [31.3, 76.1, 2, "77% O 2s"], [32.0, 72.3, 2, "73% O 2s"], [64.3, 60.9, 4, "98% Ir 5p", "DFT's"], [65.1, 60.6, 2, "98% Ir 5p", "DFT's"], [107.9, 47.0, 2, "97% Ir 5s", "DFT's"], [524.7, 793.9, 8, "100% O 1s", "DFT's"]], "BEB_cross_section_Å²": {"10 eV": 0.0195, "12 eV": 0.185, "15 eV": 1.07, "20 eV": 3.38, "30 eV": 7.09, "50 eV": 10.7, "70 eV": 11.9, "100 eV": 12.2, "200 eV": 10.5, "500 eV": 6.6, "1000 eV": 4.11}, "its_peak": {"eV": 93, "Å²": 12.2}, "BEB_rate_coefficient_for_Maxwellian_electrons_m³_per_s": {"kT = 2 eV": 1.6e-16, "kT = 3 eV": 1.6e-15, "kT = 5 eV": 1.2e-14, "kT = 10 eV": 7e-14}, "agreement": "Its first level, at 9.49 eV, is 4% below ωB97M-V's vertical ionisation energy without its spin–orbit shift. Its peak is 23% above that on Hartree–Fock's levels, and its rate at kT = 3 eV is 79% above theirs."}, "in_ωB97M-V": {"dipole_moment_D": 2.53, "mean_polarisability_Å³": 8.22}, "atoms_in_ωB97X-D3(BJ)_Å": "Ir 0.000 0.000 0.000; O 0.203 -1.679 0.197; O -0.937 0.483 -1.337; O -0.430 0.922 1.613; H -1.313 0.675 1.912; O 1.571 1.011 0.251; H 1.450 1.527 1.065", "notes_on_the_results": {"doubts": ["ωB97M-V is 0.65 eV from CCSD(T) for the vertical ionisation energy, so the main value is unsure.", "CCSD(T) is unsure, since its triples move it by 0.70 eV for the vertical ionisation energy."]}, "run_times": ["ωB97X-D3(BJ) relaxations of a neutral species, with its vibrations, and its single points in four functionals and with spin–orbit coupling, and its ions at that structure, its Hartree–Fock orbitals and its dipole in small fields, in PySCF (7 atoms): 867 s on 8 vCPUs (AMD EPYC).", "ωB97X-D3(BJ) single points of a neutral and its cation, with the neutral's Hartree–Fock orbitals and G0W0 levels, in PySCF (7 atoms): 38 s on 4 vCPUs (AMD EPYC)."]}